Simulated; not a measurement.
{"property": "core-level binding energies and their shifts (XPS)", "surface": "bare GaAs(110)", "species": "What this step leaves on the surface.", "step": "Dissociative adsorption, on bare GaAs(110): TiCl₄ dissociates at its bond to Cl", "equation": "TiCl₄ → TiCl₃* + Cl*", "notation": "A star marks what is bound to the surface.", "molecules": ["TiCl₄, titanium tetrachloride"], "structure_from": "r²SCAN+rVV10 in our DFT code relaxed it, after a search with a learned potential. In that functional the step's energy is -1.05 eV, where a negative one is downhill. That doesn't show that the step occurs, and the product may have lower forms.", "series": ["Core levels after a step on several surfaces: TiCl₄ dissociates at its bond to Cl, changing the surface", "Core levels after a step on bare GaAs(110): MCl₄ dissociates at its bond to Cl, changing the central atom M", "Core levels after a step on bare GaAs(110): TiL₄ dissociates at its bond to L, changing the ligand L"], "slab": "The slab was cut from the bulk crystal, with 5 atomic layers and a bare, relaxed back. The lowest 2 are held. Here its cell has 30 Ga, 30 As, Ti and 4 Cl in all, on 1.35 nm², which makes 0.74 of the added species per nm².", "definition": "A binding energy is the energy that takes one electron out of that atom's core shell, with the other electrons relaxed and the nuclei held, as in the main line of an X-ray photoelectron spectrum (XPS). It counts from the clean face's vacuum level, with the substrate's own lines held where they are on the clean face, as spectra are aligned in practice. A measured spectrum counts from the sample's Fermi level, and so lies several eV lower, so it's the distances between the lines here, the substrate's included, that compare with one. A shift is this line less the other, so that a positive one is a higher binding energy. Its initial-state part is the change in the depth of the shell's Kohn–Sham level without a hole, and its final-state part is the rest, which is negative where the hole is better screened. Satellites, multiplets and vibrations are left out.", "method": "Plane-wave PAW DFT in VASP 6.6.1, in r²SCAN, HSE06 and PBEsol, all on that one structure, with a cutoff of 450 eV, real-space projectors, Gaussian smearing of 0.05 eV, a shifted 2×2 mesh, and the Coulomb kernel cut off across the vacuum. The PAW files are Ga_d, As_GW, Ti_sv and Cl_GW. Each energy is the difference of two self-consistent total energies, with and without the hole (ΔSCF). The hole is spherical and has no spin, and the rest of the core is frozen. The runs have no spin. The electron leaves the slab. Our own classical correction turns the thin slab, with a hole in every cell, into a thick solid with one hole. It treats the hole as a charge in a layered dielectric (after Komsa and Pasquarello, Phys. Rev. Lett. 110, 095505, 2013), whose permittivity is the slab's own answer to a field in r²SCAN. With a hole the bands' fillings are held, with few or no empty bands, so VASP's warnings of too few bands and of their order are expected. The energy is minimised until a step gains under 3 meV, or for at most 16 steps (twice, if those still gain over 30), in PBEsol from the ground state's orbitals, and then in each other functional from the last one's. That aims at the state which grows out of the ground state, though where the hole pulls an empty level down, electrons can drift into it. HSE06 took one point of that mesh, plus r²SCAN's change from there to the whole mesh. Charges are Bader's, from critic2, and count the hole's own. They're only a rough guide to a shift, since a hole makes its atom's basin swell, and the border between two atoms of one element moves easily. So a species' gain of Bader electrons overstates what the hole draws from the slab, most of all where its atom is bonded to the surface. A bond here is a distance within about 0.4 Å of the sum of two covalent radii.", "scale": "The calculation gives only differences, so each functional is made to match one measured line of each element, which no shift depends on: Ti 2p3/2 at 453.8 eV from the Fermi level in titanium (as given by the X-Ray Data Booklet), with HSE06 made to match r²SCAN on TiCl4 gas instead; Cl 2p3/2 at 207.39 eV in HCl gas (as given by Beach, 1985); Ga 2p3/2 at 1116.4 eV from the Fermi level in gallium (as given by the X-Ray Data Booklet), with HSE06 made to match r²SCAN on GaMe3 gas instead; As 3d5/2 at 41.7 eV from the Fermi level in arsenic (as given by the X-Ray Data Booklet), with HSE06 made to match r²SCAN on AsH3 gas instead. ", "known_errors": "Our lab check was on bare and ended faces of Si, Ge, diamond and SiC, small organic molecules on Si and Ge, and bare III–V faces. r²SCAN missed 31 measured shifts between two lines of one element in one sample by 0.12 eV on average, or 25% of their mean size (HSE06 by 0.12 eV and PBEsol by 0.14 eV), and by 0.6 at most, and had the right sign in 24 of the 25 of 0.2 eV or more. It missed 6 distances between lines of unlike elements by 0.17 eV on average, or 0.06% (HSE06 by 0.16 eV and PBEsol by 0.24 eV), and by 0.3 at most. In a change of those from one species or surface to another it missed by 0.23 eV, or 25% of the changes' mean size. That met our own marks. It had no case like this one, with such a species on this sort of substrate, so these values' errors may be larger. A transition metal's own line in a compound is less sure: r²SCAN missed 6 measured shifts of Ti, Cr, Fe and Co between gases by 0.45 eV on average, or 18% (HSE06 by 0.30 eV). The scale of Ti, Ga and As is set in a metallic crystal, and carries over to other materials less well. On such scales r²SCAN's binding energies of gases were off from measurements by -0.1 to +0.1 eV for Sn, -1.2 to -0.3 eV for Ti, -1.1 to -0.3 eV for Cr, +0.3 to +0.4 eV for Fe and +0.2 to +0.9 eV for Co (at most 0.3%), and no other element was tested. A distance between such a line and another element's has that error too, and shifts between like compounds should be surer. On the molecules by which we chose the PAW files, r²SCAN's shifts differed on average from those of all-electron PySCF, whose whole core relaxes, by 0.09 eV for Ti (3%; 3 molecules; 0.10 eV in the final-state part alone), 0.09 eV for Cl (3%; 7 molecules; 0.03 eV in the final-state part alone), 0.04 eV for Ga (2%; 4 molecules; 0.29 eV in the final-state part alone) and 0.07 eV for As (3%; 3 molecules; 0.03 eV in the final-state part alone). In tests on a few insulators and semiconductors, a line moved by 0.03 eV on average and 0.16 at most with the holes twice as far apart, at the same coverage (21 holes, in PBEsol); by 0.03 eV on average and 0.10 at most with a thicker slab (9 holes, in PBEsol); by 0.01 eV on average and 0.08 at most with a finer k-mesh (15 holes, in PBEsol); by 0.03 eV on average and 0.13 at most with a cutoff of 600 eV and exact projectors (9 holes, in r²SCAN). Between our thin slabs of one compound, the distance of the substrate's own lines from each other varies by up to about 0.4 eV (0.7 in SrTiO₃). No shift of a surface species from a free molecule was checked against measurements, and such a one also has the error of the face's vacuum level. The lines are for this coverage, and include the field of the species in the other cells. In three PBEsol tests outside metals, a quarter of the coverage moved a line by 0.14 to 0.37 eV, or 14 to 27% of the species' change to the vacuum level. A line also depends on its structure: bonds 0.02 Å shorter moved one molecule's Hf 4f by 0.22 eV.", "substrate": {"about": "Its own lines are of a hole on one atom near the clean slab's middle, which is only 4 Å under its outermost atoms, moved by their initial-state shifts to the mean of that element's atoms there.", "binding_energy_eV": {"Ga 2p3/2": {"r²SCAN": 1121.82, "HSE06": 1121.84, "PBEsol": 1121.66}, "As 3d5/2": {"r²SCAN": 45.7, "HSE06": 45.74, "PBEsol": 45.76}}, "electronic_permittivity_in_the_slab's_middle_in_r²SCAN": 12.4, "change_of_the_vacuum_level_from_the_clean_face's_in_r²SCAN_eV": 0.17}, "lines": [{"line": "Ti 2p3/2", "atom": "Ti1", "which_is": "Ti in Cl3Ti, bonded to 3 Cl, and to As of the surface", "atoms_like_it_with_itself": 1, "bond_lengths_ang": {"Cl": [2.16, 2.21, 2.22], "surface As": [2.46]}, "height_over_the_clean_face's_outermost_heavy_atom_ang": 1.7, "rerun": "So r²SCAN and HSE06 were run again from r²SCAN's own ground state, which stops sooner, with less of that transfer, and those are the values here. Where a transfer is real, the first value may be the better one. PBEsol's correction for the images takes the new dipole too. At first r²SCAN gave 461.24 eV.", "doubt": "Its energy was slow to settle, probably as electrons drifted into a level that the hole pulls down. So every functional's value may include some or all of that transfer, and a measured line may be split, or lie higher. ", "binding_energy_eV": {"r²SCAN": 461.42, "HSE06": 461.42, "PBEsol": 460.96}, "shifts": [{"from": "free TiCl4's Ti bonded to 4 Cl", "eV": {"r²SCAN": -3.54, "HSE06": -3.53, "PBEsol": -3.59}, "initial-state_part_in_r²SCAN_eV": -0.45, "final-state_part_in_r²SCAN_eV": -3.09}], "in_r²SCAN": {"bader_charge_without_and_with_the_hole_e": [1.81, 1.49], "species'_gain_of_bader_electrons_with_the_hole": 0.92, "correction_for_the_hole's_images_already_included_eV": 2.12}}, {"line": "Cl 2p3/2", "atom": "Cl2", "which_is": "Cl, bonded to Ga of the surface", "atoms_like_it_with_itself": 1, "bond_lengths_ang": {"surface Ga": [2.19]}, "height_over_the_clean_face's_outermost_heavy_atom_ang": 1.5, "binding_energy_eV": {"r²SCAN": 202.85, "HSE06": 202.81, "PBEsol": 202.88}, "shifts": [{"from": "free TiCl4's Cl bonded to Ti", "eV": {"r²SCAN": -3.17, "HSE06": -3.25, "PBEsol": -3.15}, "initial-state_part_in_r²SCAN_eV": -1.54, "final-state_part_in_r²SCAN_eV": -1.63}], "in_r²SCAN": {"bader_charge_without_and_with_the_hole_e": [-0.61, 0.06], "species'_gain_of_bader_electrons_with_the_hole": 0.25, "correction_for_the_hole's_images_already_included_eV": 2.32}}, {"line": "Cl 2p3/2", "atom": "Cl3", "which_is": "Cl in Cl3Ti, bonded to Ti", "atoms_like_it_with_itself": 3, "bond_lengths_ang": {"Ti": [2.21]}, "height_over_the_clean_face's_outermost_heavy_atom_ang": 1.6, "doubt": "Its energy was slow to settle, probably as electrons drifted into a level that the hole pulls down. So every functional's value may include some or all of that transfer, and a measured line may be split, or lie higher. ", "binding_energy_eV": {"r²SCAN": 204.38, "HSE06": 204.46, "PBEsol": 204.29}, "shifts": [{"from": "free TiCl4's Cl bonded to Ti", "eV": {"r²SCAN": -1.65, "HSE06": -1.61, "PBEsol": -1.74}, "initial-state_part_in_r²SCAN_eV": 0.32, "final-state_part_in_r²SCAN_eV": -1.97}], "in_r²SCAN": {"bader_charge_without_and_with_the_hole_e": [-0.56, 0.04], "species'_gain_of_bader_electrons_with_the_hole": 0.36, "range_of_the_like_atoms'_initial-state_shifts_from_this_one_eV": [-0.29, 0.03], "correction_for_the_hole's_images_already_included_eV": 2.31}}, {"line": "Ga 2p3/2", "atom": "Ga4", "which_is": "surface Ga bonded to 3 As, and to Cl of the species", "atoms_like_it_with_itself": 1, "bond_lengths_ang": {"As": [2.42, 2.44, 2.59], "species Cl": [2.19]}, "height_over_the_clean_face's_outermost_heavy_atom_ang": -0.3, "binding_energy_eV": {"r²SCAN": 1121.95, "HSE06": 1121.99, "PBEsol": 1121.77}, "shifts": [{"from": "the substrate's own line", "eV": {"r²SCAN": 0.13, "HSE06": 0.15, "PBEsol": 0.11}, "initial-state_part_in_r²SCAN_eV": -0.2, "final-state_part_in_r²SCAN_eV": 0.33}], "in_r²SCAN": {"bader_charge_without_and_with_the_hole_e": [0.93, 0.93], "correction_for_the_hole's_images_already_included_eV": 2.16}}, {"line": "As 3d5/2", "atom": "As5", "which_is": "surface As bonded to 3 Ga, and to Ti of the species", "atoms_like_it_with_itself": 1, "bond_lengths_ang": {"Ga": [2.47, 2.49, 2.59], "species Ti": [2.46]}, "height_over_the_clean_face's_outermost_heavy_atom_ang": -0.3, "binding_energy_eV": {"r²SCAN": 45.94, "HSE06": 46.06, "PBEsol": 45.96}, "shifts": [{"from": "the substrate's own line", "eV": {"r²SCAN": 0.25, "HSE06": 0.32, "PBEsol": 0.2}, "initial-state_part_in_r²SCAN_eV": 0.13, "final-state_part_in_r²SCAN_eV": 0.12}], "in_r²SCAN": {"bader_charge_without_and_with_the_hole_e": [-0.83, -0.84], "correction_for_the_hole's_images_already_included_eV": 2.18}}], "agreement_of_the_functionals": {"shifts_whose_sign_they_agree_on": 5, "shifts_whose_sign_they_disagree_on": 0, "their_mean_span": "0.09 eV, or 5% of the shifts' mean size"}, "clean_face's_top_atoms'_binding_energies_in_r²SCAN_eV": ["As bonded to 3 Ga, 0.0 Å deep: 45.49", "Ga bonded to 3 As, 0.7 Å deep: 1122.11"], "structure": {"about": "In Å, with z along the outward normal. The atoms with lines are numbered, and the rest of the species and the slab's nearest atoms follow.", "cell_ang": [[11.98, 0.0, 0.0], [0.0, 11.295, 0.0], [0.0, 0.0, 22.0]], "atoms": ["Ti1 0.00 0.00 0.00", "Cl2 2.02 -4.05 -0.12", "Cl3 1.83 1.24 -0.07", "Ga4 2.28 -2.84 -1.92", "As5 0.09 -1.47 -1.96", "Cl -0.06 -1.33 1.70", "Cl -1.79 1.31 -0.10", "As 4.10 -1.26 -1.64", "As 2.08 -4.29 -3.88", "Ga -2.11 -2.54 -2.34", "Ga 0.08 0.01 -3.96", "Ga -1.91 3.12 -2.27", "Ga 2.06 3.13 -2.24"]}, "run_times": ["the ground state of a slab in VASP, in PBEsol and then r²SCAN, with its answer to a field (65 atoms): 694 s on 16 vCPUs (AMD EPYC).", "the ground state of a slab in VASP, in PBEsol and then r²SCAN and then HSE06 (65 atoms): 2,194 s on 16 vCPUs (Intel Xeon).", "a core hole of a slab in VASP, in PBEsol and then r²SCAN, 5 runs (65 atoms): 384 to 603 s each on 16 vCPUs (AMD EPYC, Intel Xeon).", "a core hole of a slab in VASP, in PBEsol and then r²SCAN and then HSE06, 5 runs (65 atoms): 966 to 1,951 s each on 16 vCPUs (AMD EPYC, Intel Xeon).", "a core hole of a slab in VASP, in r²SCAN (65 atoms): 621 s on 16 vCPUs (AMD EPYC).", "a core hole of a slab in VASP, in r²SCAN and then HSE06 (65 atoms): 1,630 s on 16 vCPUs (AMD EPYC)."]}